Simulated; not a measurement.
{"formula": "Nb2RuAu", "space_group": "P4/mmm", "property": "Mössbauer parameters", "of": {"nucleus": "99Ru"}, "method": {"name": "r²SCAN", "program": "dft", "known_error": "In our tests its isomer shifts missed 11 measured ones by 0.06 mm/s on average, of a range of 1.9."}, "notes": ["The parameters are for atoms at rest. Velocities are for the γ ray of 89.4 keV. The coupling is eQVzz, for the excited level's tabulated quadrupole moment Q of +231 mb (Stone, IAEA, INDC(NDS)-0833, 2021).", "The isomer shift is against Ru metal, from the density at the nucleus by a straight line that is fitted to the measured shifts of 11 sites. Four of those are complex ions, which we calculated in salts of our own choice. We haven't compared this nucleus's calculated couplings with measured ones.", "Spin–orbit coupling is left out, which can move the gradients at and beside Au. In our tests it moved some heavy elements' by next to nothing, and Bi's in Bi₂Se₃ by over half."], "structure": {"cell": {"a": 2.913, "c": 7.842}, "sites": [["Nb", "2g", 0, 0, 0.2271], ["Ru", "1c", 0.5, 0.5, 0], ["Au", "1d", 0.5, 0.5, 0.5]], "relaxed_in": "r²SCAN", "starting_structure": "a calculated one from the Alexandria database"}, "values": {"sites": {"Ru": {"isomer_shift_mm_per_s": 0.13, "quadrupole_coupling_mm_per_s": 0.56, "Vzz_1e21_V_per_m2": 7.19, "asymmetry": 0, "Vzz_axis": "along c"}}}, "ground_state": {"method": "r²SCAN", "program": "dft", "energy_above_hull_meV_per_atom": 69, "magnetic_order": "none"}, "notes_on_the_results": {"notes": ["By Löwdin's projections, Ru's d orbitals hold 7.27 electrons, and dxy + dx²−y² − (dxz + dyz)/2 − dz² is +0.07, with z along the axis of Vzz. These counts move charge from anions to cations, so they compare only between sites with like neighbours, and to about 0.03 electron. A positive imbalance makes Vzz more positive, but uneven p orbitals, which aren't counted, often outweigh it."]}, "run_times": {"this_property": ["r²SCAN single point with electric field gradients (4 atoms, 14,580 k-points): 14 s on 16 vCPUs (Intel Xeon).", "r²SCAN single point with electric field gradients (4 atoms, 5,600 k-points): 25 s on 4 vCPUs (Intel Xeon).", "r²SCAN single point (4 atoms, 3,072 k-points): 28 s on 4 vCPUs (Intel Xeon).", "Together these used 7.3 vCPU-minutes."]}}